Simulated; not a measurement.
{"formula": "Ca8Bi5As", "space_group": "I-4", "property": "Bader charges", "method": {"name": "r²SCAN+rVV10, with Bader's analysis of the density", "program": "our DFT code", "known_error": "In our tests on over 100 crystals, our DFT code's and VASP's mean charges of an element differed by 0.01 e in the median, and by about 0.3 e at most, in perchlorates, where our DFT code's match a calculation with all the electrons."}, "notes": ["Sites are numbered by element in the order of the structure's list, and are given only where an element's atoms differ by 0.05 e or more.", "A Bader charge is not an oxidation state: in a salt it's usually smaller, and in an alloy it also counts how the atoms share the space.", "Our own script averages the atoms' charges, and gives any maximum of the density on a bond between two like atoms of a non-metal or metalloid to those atoms.", "Electrons between the atoms, as in an electride, count as an atom's unless the density has a maximum there.", "The values leave out spin–orbit coupling."], "caution": "The crystal's structure or ground state is in some doubt; see the notes after the results.", "values": {"mean_charges_e": {"Ca": 1.37, "Bi": -1.78, "As": -2.04}, "charges_of_unlike_sites_e": {"Bi1": -1.74, "Bi2": -1.79}, "mean_basin_volumes_Å3": {"Ca": 15.6, "Bi": 51.5, "As": 43.7}}, "structure": {"cell": {"a": 9.447, "c": 9.543}, "sites": [["Ca", "8g", 0.0703, 0.1922, 0.3024], ["Ca", "8g", 0.0741, 0.3297, 0.9594], ["Bi", "2a", 0, 0, 0], ["Bi", "8g", 0.122, 0.2519, 0.6308], ["As", "2c", 0, 0.5, 0.25]], "relaxed_in": "r²SCAN+rVV10", "starting_structure": "a calculated one from the Alexandria database"}, "ground_state": {"method": "r²SCAN+rVV10", "program": "our DFT code", "energy_above_hull_meV_per_atom": 19, "magnetic_order": "none"}, "notes_on_the_results": {"notes": ["The remaining notes are on the crystal's structure and ground state.", "The ground state's Fermi level lies about 0.7 eV below a gap of about 1.3 eV, with 2 holes between them for every 14 atoms.", "Spin–orbit coupling takes the ground state's density of states at the Fermi level from 0.62 to 0.35 per eV per atom. So large a change may come from a sharp peak, and is then unreliable."]}, "run_times": {"this_property": ["Our DFT code, r²SCAN+rVV10 single point with Bader charges (14 atoms, 6×6×6 k-mesh): 31 s on 16 vCPUs (Intel Xeon)."]}}